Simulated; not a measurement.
{"series": "The ions of YHX2, in the gas", "what_changes": "the ligand X", "about": "These values are gathered from the members' own records, and the series may have further members that aren't given here. A pair of members is compared in the methods that have both. The methods disagree on it if two put it in opposite orders, each by more than any stated margin, and it's otherwise too close to tell if one is within that margin. Signs are counted likewise. A percentage is null where the mean size is within the margin. Agreement between methods doesn't show that they're right.", "quantities": [{"quantity": "the vertical ionisation energy, in eV", "methods_and_checks": ["Single points in PySCF, in a triple-zeta basis with diffuse functions (quadruple zeta for CCSD(T)), on ωB97X-D3(BJ) structures, with a shared spin–orbit shift and, unless the value is vertical, zero-point energy. A member may never have been made. The check that follows covers only the members that are marked as within it. On 24 measured vertical ionisation energies of transition metals' compounds (d⁰ and d¹⁰ halides and oxides, metallocenes and two carbonyls), ωB97M-V is off by a mean of 0.22 eV (2.3%), which passes the limit of 5% that was set beforehand, as do its trends."], "members": [{"member": "YCp2H (X = Cp)", "ωB97M-V": 8.48, "PBE0-D3(BJ)": 8.13, "r²SCAN-D4": 7.97, "B2GP-PLYP-D3(BJ)": 8.23}, {"member": "YHEt2 (X = Et)", "note": "YHEt2 has 2 further Y–C contacts at a bonding distance (2.70 Å) and 2 further Y–H contacts at a bonding distance (2.35, 2.36 Å).", "ωB97M-V": 8.19, "PBE0-D3(BJ)": 7.85, "r²SCAN-D4": 7.68, "B2GP-PLYP-D3(BJ)": 8.0, "CCSD(T)": 8.17}, {"member": "YH(tBu)2 (X = tBu, tert-butyl)", "note": "YH(tBu)2 has 2 further Y–C contacts at a bonding distance (2.69, 2.72 Å) and 2 further Y–H contacts at a bonding distance (2.40, 2.41 Å).", "ωB97M-V": 7.33, "PBE0-D3(BJ)": 7.01, "r²SCAN-D4": 6.81, "B2GP-PLYP-D3(BJ)": 7.25}, {"member": "YH(vinyl)2 (X = vinyl, vinyl)", "note": "YH(vinyl)2 has 2 further Y–C contacts at a bonding distance (2.62 Å) and 2 further Y–H contacts at a bonding distance (2.32, 2.33 Å).", "ωB97M-V": 9.0, "PBE0-D3(BJ)": 8.54, "r²SCAN-D4": 8.27, "B2GP-PLYP-D3(BJ)": 8.83, "CCSD(T)": 8.91}, {"member": "YHCl2 (X = Cl)", "ωB97M-V": 10.32, "PBE0-D3(BJ)": 9.98, "r²SCAN-D4": 9.78, "B2GP-PLYP-D3(BJ)": 10.08, "CCSD(T)": 10.18}, {"member": "YH(NHMe)2 (X = NHMe, methylamido)", "ωB97M-V": 8.33, "PBE0-D3(BJ)": 7.84, "r²SCAN-D4": 7.59, "B2GP-PLYP-D3(BJ)": 8.31, "CCSD(T)": 8.37}, {"member": "YH(NMe2)2 (X = NMe2, dimethylamido)", "ωB97M-V": 7.81, "PBE0-D3(BJ)": 7.37, "r²SCAN-D4": 7.12, "B2GP-PLYP-D3(BJ)": 7.8, "CCSD(T)": 7.87}, {"member": "YH(NEtMe)2 (X = NEtMe, ethylmethylamido)", "ωB97M-V": 7.67, "PBE0-D3(BJ)": 7.23, "r²SCAN-D4": 6.99, "B2GP-PLYP-D3(BJ)": 7.65}, {"member": "YH(OMe)2 (X = OMe, methoxo)", "ωB97M-V": 9.04, "PBE0-D3(BJ)": 8.59, "r²SCAN-D4": 8.26, "B2GP-PLYP-D3(BJ)": 8.76, "CCSD(T)": 8.89}, {"member": "YH(OEt)2 (X = OEt, ethoxo)", "ωB97M-V": 8.95, "PBE0-D3(BJ)": 8.48, "r²SCAN-D4": 8.14, "B2GP-PLYP-D3(BJ)": 8.66, "CCSD(T)": 8.8}, {"member": "YH(OiPr)2 (X = OiPr, isopropoxo)", "ωB97M-V": 8.9, "PBE0-D3(BJ)": 8.4, "r²SCAN-D4": 8.05, "B2GP-PLYP-D3(BJ)": 8.61}], "agreement": {"margin": 0.05, "all methods": {"on_each_member's_sign": {"agree": 11, "disagree": 0}, "on_each_pair's_order": {"agree": 50, "disagree": 2, "too_close_to_tell": 3}}, "PBE0-D3(BJ) against ωB97M-V": {"on_each_member's_sign": {"agree": 11, "disagree": 0}, "on_each_pair's_order": {"agree": 51, "disagree": 0, "too_close_to_tell": 4}, "mean_difference": -0.418, "mean_absolute_difference_as_percent_of_the_mean_size": 4.9, "mean_absolute_difference_in_changes_between_members_as_percent_of_their_mean_size": 8.1}, "r²SCAN-D4 against ωB97M-V": {"on_each_member's_sign": {"agree": 11, "disagree": 0}, "on_each_pair's_order": {"agree": 51, "disagree": 1, "too_close_to_tell": 3}, "mean_difference": -0.669, "mean_absolute_difference_as_percent_of_the_mean_size": 7.8, "mean_absolute_difference_in_changes_between_members_as_percent_of_their_mean_size": 15.8}, "B2GP-PLYP-D3(BJ) against ωB97M-V": {"on_each_member's_sign": {"agree": 11, "disagree": 0}, "on_each_pair's_order": {"agree": 51, "disagree": 1, "too_close_to_tell": 3}, "mean_difference": -0.167, "mean_absolute_difference_as_percent_of_the_mean_size": 2.0, "mean_absolute_difference_in_changes_between_members_as_percent_of_their_mean_size": 14.1}, "CCSD(T) against ωB97M-V": {"on_each_member's_sign": {"agree": 7, "disagree": 0}, "on_each_pair's_order": {"agree": 19, "disagree": 0, "too_close_to_tell": 2}, "mean_difference": -0.0643, "mean_absolute_difference_as_percent_of_the_mean_size": 1.1, "mean_absolute_difference_in_changes_between_members_as_percent_of_their_mean_size": 11.4}}}, {"quantity": "the adiabatic ionisation energy, in eV", "methods_and_checks": ["Single points in PySCF, in a triple-zeta basis with diffuse functions (quadruple zeta for CCSD(T)), on ωB97X-D3(BJ) structures, with a shared spin–orbit shift and, unless the value is vertical, zero-point energy. A member may never have been made. Each ion has the lowest form that any start reached. Other isomers weren't searched for, and may lie lower. The check that follows covers only the members that are marked as within it. On 23 measured adiabatic ionisation energies of transition metals' compounds (small oxides, carbonyls, Cp compounds and three monofluorides), ωB97M-V is off by a mean of 0.22 eV (2.9%), which passes the limit of 5% that was set beforehand, as do its trends."], "members": [{"member": "YCp2H (X = Cp)", "note": "YCp2H⁺ has 1 new C–H contact at a bonding distance (1.13 Å). So this value isn't comparable with an intact ion's.", "ωB97M-V": 7.07, "PBE0-D3(BJ)": 6.78, "r²SCAN-D4": 6.8, "B2GP-PLYP-D3(BJ)": 7.04}, {"member": "YHEt2 (X = Et)", "note": "YHEt2 has 2 further Y–C contacts at a bonding distance (2.70 Å) and 2 further Y–H contacts at a bonding distance (2.35, 2.36 Å). YHEt2⁺ has 1 new Y–H contact at a bonding distance (2.53 Å). So this value isn't comparable with an intact ion's.", "ωB97M-V": 7.32, "PBE0-D3(BJ)": 7.18, "r²SCAN-D4": 7.07, "B2GP-PLYP-D3(BJ)": 7.23, "CCSD(T)": 7.33}, {"member": "YH(tBu)2 (X = tBu, tert-butyl)", "note": "YH(tBu)2 has 2 further Y–C contacts at a bonding distance (2.69, 2.72 Å) and 2 further Y–H contacts at a bonding distance (2.40, 2.41 Å).", "ωB97M-V": 6.51, "PBE0-D3(BJ)": 6.33, "r²SCAN-D4": 6.24, "B2GP-PLYP-D3(BJ)": 6.46}, {"member": "YH(vinyl)2 (X = vinyl, vinyl)", "note": "YH(vinyl)2 has 2 further Y–C contacts at a bonding distance (2.62 Å) and 2 further Y–H contacts at a bonding distance (2.32, 2.33 Å). YH(vinyl)2⁺ has 1 new C–C contact at a bonding distance (1.43 Å). So this value isn't comparable with an intact ion's.", "ωB97M-V": 5.57, "PBE0-D3(BJ)": 5.22, "r²SCAN-D4": 5.27, "B2GP-PLYP-D3(BJ)": 5.5, "CCSD(T)": 5.65}, {"member": "YHCl2 (X = Cl)", "ωB97M-V": 9.52, "PBE0-D3(BJ)": 9.25, "r²SCAN-D4": 9.24, "B2GP-PLYP-D3(BJ)": 9.29, "CCSD(T)": 9.49}, {"member": "YH(NHMe)2 (X = NHMe, methylamido)", "ωB97M-V": 7.66, "PBE0-D3(BJ)": 7.47, "r²SCAN-D4": 7.32, "B2GP-PLYP-D3(BJ)": 7.65, "CCSD(T)": 7.73}, {"member": "YH(NMe2)2 (X = NMe2, dimethylamido)", "ωB97M-V": 7.23, "PBE0-D3(BJ)": 7.06, "r²SCAN-D4": 6.93, "B2GP-PLYP-D3(BJ)": 7.23, "CCSD(T)": 7.32}, {"member": "YH(NEtMe)2 (X = NEtMe, ethylmethylamido)", "note": "YH(NEtMe)2⁺ has 2 new Y–C contacts at a bonding distance (2.69, 3.03 Å) and 2 new Y–H contacts at a bonding distance (2.53, 2.54 Å). So this value isn't comparable with an intact ion's.", "ωB97M-V": 6.96, "PBE0-D3(BJ)": 6.84, "r²SCAN-D4": 6.71, "B2GP-PLYP-D3(BJ)": 6.95}, {"member": "YH(OMe)2 (X = OMe, methoxo)", "note": "YH(OMe)2⁺ has 1 new O–H contact at a bonding distance (0.97 Å). So this value isn't comparable with an intact ion's.", "ωB97M-V": 7.41, "PBE0-D3(BJ)": 7.22, "r²SCAN-D4": 7.24, "B2GP-PLYP-D3(BJ)": 7.26, "CCSD(T)": 7.37}, {"member": "YH(OEt)2 (X = OEt, ethoxo)", "ωB97M-V": 8.29, "PBE0-D3(BJ)": 8.02, "r²SCAN-D4": 8.0, "B2GP-PLYP-D3(BJ)": 8.07, "CCSD(T)": 8.24}, {"member": "YH(OiPr)2 (X = OiPr, isopropoxo)", "note": "YH(OiPr)2⁺ has 1 new O–H contact at a bonding distance (0.97 Å). So this value isn't comparable with an intact ion's.", "ωB97M-V": 7.17, "PBE0-D3(BJ)": 6.96, "r²SCAN-D4": 6.99, "B2GP-PLYP-D3(BJ)": 7.03}], "agreement": {"margin": 0.05, "all methods": {"on_each_member's_sign": {"agree": 11, "disagree": 0}, "on_each_pair's_order": {"agree": 49, "disagree": 2, "too_close_to_tell": 4}}, "PBE0-D3(BJ) against ωB97M-V": {"on_each_member's_sign": {"agree": 11, "disagree": 0}, "on_each_pair's_order": {"agree": 53, "disagree": 1, "too_close_to_tell": 1}, "mean_difference": -0.216, "mean_absolute_difference_as_percent_of_the_mean_size": 2.9, "mean_absolute_difference_in_changes_between_members_as_percent_of_their_mean_size": 7.6}, "r²SCAN-D4 against ωB97M-V": {"on_each_member's_sign": {"agree": 11, "disagree": 0}, "on_each_pair's_order": {"agree": 54, "disagree": 1}, "mean_difference": -0.264, "mean_absolute_difference_as_percent_of_the_mean_size": 3.6, "mean_absolute_difference_in_changes_between_members_as_percent_of_their_mean_size": 5.3}, "B2GP-PLYP-D3(BJ) against ωB97M-V": {"on_each_member's_sign": {"agree": 11, "disagree": 0}, "on_each_pair's_order": {"agree": 51, "disagree": 0, "too_close_to_tell": 4}, "mean_difference": -0.0909, "mean_absolute_difference_as_percent_of_the_mean_size": 1.2, "mean_absolute_difference_in_changes_between_members_as_percent_of_their_mean_size": 9.0}, "CCSD(T) against ωB97M-V": {"on_each_member's_sign": {"agree": 7, "disagree": 0}, "on_each_pair's_order": {"agree": 18, "disagree": 0, "too_close_to_tell": 3}, "mean_difference": 0.0186, "mean_absolute_difference_as_percent_of_the_mean_size": 0.7, "mean_absolute_difference_in_changes_between_members_as_percent_of_their_mean_size": 5.3}}}, {"quantity": "the adiabatic electron affinity, in eV", "methods_and_checks": ["Single points in PySCF, in a triple-zeta basis with diffuse functions (quadruple zeta for CCSD(T)), on ωB97X-D3(BJ) structures, with a shared spin–orbit shift and, unless the value is vertical, zero-point energy. A member may never have been made. Each ion has the lowest form that any start reached. Other isomers weren't searched for, and may lie lower. The check that follows covers only the members that are marked as within it. On 36 measured adiabatic electron affinities of transition metals' compounds (mostly oxides and carbonyls, with only two halides), ωB97M-V is off by a mean of 0.20 eV (9.8%), which passes the limit of 12% that was set beforehand, as do its trends."], "members": [{"member": "YCp2H (X = Cp)", "ωB97M-V": 0.15, "PBE0-D3(BJ)": 0.34, "r²SCAN-D4": 0.44, "B2GP-PLYP-D3(BJ)": 0.25}, {"member": "YHEt2 (X = Et)", "note": "YHEt2 has 2 further Y–C contacts at a bonding distance (2.70 Å) and 2 further Y–H contacts at a bonding distance (2.35, 2.36 Å). YHEt2⁻ has 2 stretched or broken Y–H bonds (3.21, 3.45 Å). So this value isn't comparable with an intact ion's.", "ωB97M-V": 0.4, "PBE0-D3(BJ)": 0.55, "r²SCAN-D4": 0.54, "B2GP-PLYP-D3(BJ)": 0.53, "CCSD(T)": 0.61}, {"member": "YH(tBu)2 (X = tBu, tert-butyl)", "note": "YH(tBu)2 has 2 further Y–C contacts at a bonding distance (2.69, 2.72 Å) and 2 further Y–H contacts at a bonding distance (2.40, 2.41 Å).", "ωB97M-V": 0.5, "PBE0-D3(BJ)": 0.67, "r²SCAN-D4": 0.72, "B2GP-PLYP-D3(BJ)": 0.64}, {"member": "YH(vinyl)2 (X = vinyl, vinyl)", "note": "YH(vinyl)2 has 2 further Y–C contacts at a bonding distance (2.62 Å) and 2 further Y–H contacts at a bonding distance (2.32, 2.33 Å).", "ωB97M-V": 0.38, "PBE0-D3(BJ)": 0.57, "r²SCAN-D4": 0.6, "B2GP-PLYP-D3(BJ)": 0.5, "CCSD(T)": 0.56}, {"member": "YHCl2 (X = Cl)", "ωB97M-V": 1.19, "PBE0-D3(BJ)": 1.32, "r²SCAN-D4": 1.37, "B2GP-PLYP-D3(BJ)": 1.28, "CCSD(T)": 1.32}, {"member": "YH(NHMe)2 (X = NHMe, methylamido)", "ωB97M-V": 0.29, "PBE0-D3(BJ)": 0.45, "r²SCAN-D4": 0.48, "B2GP-PLYP-D3(BJ)": 0.4, "CCSD(T)": 0.48}, {"member": "YH(NMe2)2 (X = NMe2, dimethylamido)", "ωB97M-V": 0.34, "PBE0-D3(BJ)": 0.5, "r²SCAN-D4": 0.55, "B2GP-PLYP-D3(BJ)": 0.44, "CCSD(T)": 0.52}, {"member": "YH(NEtMe)2 (X = NEtMe, ethylmethylamido)", "ωB97M-V": 0.38, "PBE0-D3(BJ)": 0.54, "r²SCAN-D4": 0.59, "B2GP-PLYP-D3(BJ)": 0.48}, {"member": "YH(OMe)2 (X = OMe, methoxo)", "ωB97M-V": 0.41, "PBE0-D3(BJ)": 0.61, "r²SCAN-D4": 0.65, "B2GP-PLYP-D3(BJ)": 0.52, "CCSD(T)": 0.57}, {"member": "YH(OEt)2 (X = OEt, ethoxo)", "ωB97M-V": 0.44, "PBE0-D3(BJ)": 0.63, "r²SCAN-D4": 0.68, "B2GP-PLYP-D3(BJ)": 0.55, "CCSD(T)": 0.61}, {"member": "YH(OiPr)2 (X = OiPr, isopropoxo)", "ωB97M-V": 0.46, "PBE0-D3(BJ)": 0.65, "r²SCAN-D4": 0.71, "B2GP-PLYP-D3(BJ)": 0.57}], "agreement": {"margin": 0.05, "all methods": {"on_each_member's_sign": {"agree": 11, "disagree": 0}, "on_each_pair's_order": {"agree": 35, "disagree": 0, "too_close_to_tell": 20}}, "PBE0-D3(BJ) against ωB97M-V": {"on_each_member's_sign": {"agree": 11, "disagree": 0}, "on_each_pair's_order": {"agree": 39, "disagree": 0, "too_close_to_tell": 16}, "mean_difference": 0.172, "mean_absolute_difference_as_percent_of_the_mean_size": 38.3, "mean_absolute_difference_in_changes_between_members_as_percent_of_their_mean_size": 10.5}, "r²SCAN-D4 against ωB97M-V": {"on_each_member's_sign": {"agree": 11, "disagree": 0}, "on_each_pair's_order": {"agree": 38, "disagree": 0, "too_close_to_tell": 17}, "mean_difference": 0.217, "mean_absolute_difference_as_percent_of_the_mean_size": 48.4, "mean_absolute_difference_in_changes_between_members_as_percent_of_their_mean_size": 19.1}, "B2GP-PLYP-D3(BJ) against ωB97M-V": {"on_each_member's_sign": {"agree": 11, "disagree": 0}, "on_each_pair's_order": {"agree": 39, "disagree": 0, "too_close_to_tell": 16}, "mean_difference": 0.111, "mean_absolute_difference_as_percent_of_the_mean_size": 24.7, "mean_absolute_difference_in_changes_between_members_as_percent_of_their_mean_size": 6.9}, "CCSD(T) against ωB97M-V": {"on_each_member's_sign": {"agree": 7, "disagree": 0}, "on_each_pair's_order": {"agree": 12, "disagree": 0, "too_close_to_tell": 9}, "mean_difference": 0.174, "mean_absolute_difference_as_percent_of_the_mean_size": 35.4, "mean_absolute_difference_in_changes_between_members_as_percent_of_their_mean_size": 10.6}}}, {"quantity": "the peak of the total cross section for ionisation by electrons, in Å²", "methods_and_checks": ["The binary-encounter-Bethe (BEB) model, on PySCF's Hartree–Fock orbitals with its threshold moved to DFT's ionisation energy, or on G₀W₀'s levels from ωB97X-D3(BJ). Both have core potentials beyond Ne. On 1 measured peak cross section of a transition metal's compound, BEB on Hartree–Fock's levels is off by 0.30 Å² (2.0%), but that is too few to judge."], "members": [{"member": "YCp2H (X = Cp)", "BEB on Hartree–Fock's levels": 26.2, "BEB on G₀W₀'s levels": 29.4}, {"member": "YHEt2 (X = Et)", "note": "YHEt2 has 2 further Y–C contacts at a bonding distance (2.70 Å) and 2 further Y–H contacts at a bonding distance (2.35, 2.36 Å).", "BEB on Hartree–Fock's levels": 16.7, "BEB on G₀W₀'s levels": 18.6}, {"member": "YH(tBu)2 (X = tBu, tert-butyl)", "note": "YH(tBu)2 has 2 further Y–C contacts at a bonding distance (2.69, 2.72 Å) and 2 further Y–H contacts at a bonding distance (2.40, 2.41 Å).", "BEB on Hartree–Fock's levels": 27.0, "BEB on G₀W₀'s levels": 30.6}, {"member": "YH(vinyl)2 (X = vinyl, vinyl)", "note": "YH(vinyl)2 has 2 further Y–C contacts at a bonding distance (2.62 Å) and 2 further Y–H contacts at a bonding distance (2.32, 2.33 Å).", "BEB on Hartree–Fock's levels": 14.8, "BEB on G₀W₀'s levels": 16.3}, {"member": "YHCl2 (X = Cl)", "BEB on Hartree–Fock's levels": 10.9, "BEB on G₀W₀'s levels": 12.1}, {"member": "YH(NHMe)2 (X = NHMe, methylamido)", "BEB on Hartree–Fock's levels": 15.8, "BEB on G₀W₀'s levels": 17.7}, {"member": "YH(NMe2)2 (X = NMe2, dimethylamido)", "BEB on Hartree–Fock's levels": 20.8, "BEB on G₀W₀'s levels": 23.5}, {"member": "YH(NEtMe)2 (X = NEtMe, ethylmethylamido)", "BEB on Hartree–Fock's levels": 25.8, "BEB on G₀W₀'s levels": 29.3}, {"member": "YH(OMe)2 (X = OMe, methoxo)", "BEB on Hartree–Fock's levels": 13.4, "BEB on G₀W₀'s levels": 15.3}, {"member": "YH(OEt)2 (X = OEt, ethoxo)", "BEB on Hartree–Fock's levels": 18.3, "BEB on G₀W₀'s levels": 20.9}, {"member": "YH(OiPr)2 (X = OiPr, isopropoxo)", "BEB on Hartree–Fock's levels": 23.2, "BEB on G₀W₀'s levels": 26.6}], "agreement": {"BEB on G₀W₀'s levels against BEB on Hartree–Fock's levels": {"on_each_member's_sign": {"agree": 11, "disagree": 0}, "on_each_pair's_order": {"agree": 55, "disagree": 0}, "mean_difference": 2.49, "mean_absolute_difference_as_percent_of_the_mean_size": 12.9, "mean_absolute_difference_in_changes_between_members_as_percent_of_their_mean_size": 15.2}}}, {"quantity": "the mean static electronic polarisability, in Å³", "methods_and_checks": ["ωB97M-V without its VV10 term, in PySCF, with all electrons in x2c-TZVPPall and diffuse functions. The polarisability is the electronic part alone, from the dipole in small static fields. The check that follows covers only the members that are marked as within it. On 16 measured polarisabilities (of hydrides, halides, three metallocenes and OsO4), ωB97M-V is off by a mean of 0.31 Å³ (3.6%), which passes the limit of 6% that was set beforehand, as do its trends."], "members": [{"member": "YCp2H (X = Cp)", "ωB97M-V": 21.3}, {"member": "YHEt2 (X = Et)", "note": "YHEt2 has 2 further Y–C contacts at a bonding distance (2.70 Å) and 2 further Y–H contacts at a bonding distance (2.35, 2.36 Å).", "ωB97M-V": 14.7}, {"member": "YH(tBu)2 (X = tBu, tert-butyl)", "note": "YH(tBu)2 has 2 further Y–C contacts at a bonding distance (2.69, 2.72 Å) and 2 further Y–H contacts at a bonding distance (2.40, 2.41 Å).", "ωB97M-V": 22.8}, {"member": "YH(vinyl)2 (X = vinyl, vinyl)", "note": "YH(vinyl)2 has 2 further Y–C contacts at a bonding distance (2.62 Å) and 2 further Y–H contacts at a bonding distance (2.32, 2.33 Å).", "ωB97M-V": 13.6}, {"member": "YHCl2 (X = Cl)", "ωB97M-V": 10.4}, {"member": "YH(NHMe)2 (X = NHMe, methylamido)", "ωB97M-V": 13.5}, {"member": "YH(NMe2)2 (X = NMe2, dimethylamido)", "ωB97M-V": 17.7}, {"member": "YH(NEtMe)2 (X = NEtMe, ethylmethylamido)", "ωB97M-V": 21.3}, {"member": "YH(OMe)2 (X = OMe, methoxo)", "ωB97M-V": 11.8}, {"member": "YH(OEt)2 (X = OEt, ethoxo)", "ωB97M-V": 15.6}, {"member": "YH(OiPr)2 (X = OiPr, isopropoxo)", "ωB97M-V": 19.3}]}]}